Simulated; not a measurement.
{"formula": "CsK4Br5", "space_group": "Immm", "property": "refractive index and optical absorption", "method": {"name": "r²SCAN+rVV10 by independent particles, moved to HSE06's gap, without excitons, local fields, phonons or spin–orbit coupling", "program": "dft", "known_error": "In our tests on 54 crystals with direct gaps over 1.2 eV, it missed the refractive index measured below the gap by 3% on average, while Abbe numbers were about a quarter too high, and absorption near the edge was often only half the measured."}, "notes": ["The onsets rest on HSE06's gap, which is too narrow in such halides, and leave out excitons, which lower a real edge and so take back part of that error. In our tests on five, that gap lay from 1.5 eV under the measured edge of absorption to 0.3 above it.", "The remaining notes are on the crystal's structure and ground state.", "The gap of a halide in r²SCAN+rVV10 is typically 25 to 35% too narrow, by our tests."], "caution": "Some of these results are doubtful; see the notes after them.", "values": {"refractive_index_at_long_wavelengths": 1.61, "electronic_permittivity": 2.61, "refractive_index_at_589_nm": 1.64, "birefringence_at_long_wavelengths": 0.003, "birefringence_at_589_nm": 0.004, "abbe_number": 38, "onset_of_direct_absorption_at_1_per_μm_eV": 5.58, "onset_above_band_gap_eV": 0.02, "onset_of_direct_absorption_at_10_per_μm_eV": 6.39, "direct_absorption_at_589_nm_per_μm": 0, "efficiency_of_an_ideal_solar_cell_0.5_μm_thick_by_direct_absorption_percent": 0.0}, "structure": {"cell": {"a": 4.691, "b": 6.745, "c": 23.736}, "sites": [["Cs", "2a", 0, 0, 0], ["K", "4i", 0, 0, 0.2056], ["K", "4i", 0, 0, 0.398], ["Br", "2d", 0.5, 0, 0.5], ["Br", "4j", 0.5, 0, 0.1116], ["Br", "4j", 0.5, 0, 0.302]], "relaxed_in": "r²SCAN+rVV10", "starting_structure": "a calculated one from the Alexandria database"}, "ground_state": {"method": "r²SCAN+rVV10", "program": "dft", "energy_above_hull_meV_per_atom": 24, "magnetic_order": "none"}, "notes_on_the_results": {"notes": ["Every transition is moved up by 0.65 eV, which makes the least direct gap 5.56 eV, as in HSE06. That is also its band gap.", "The transition across r²SCAN+rVV10's least direct gap, at Γ, is allowed: its Kane energy 2|p|²/m is 6.47 eV, as a mean over polarisations (5.7 along a, 6.6 along b and 7.1 along c). That is summed over the 3 transitions within about 0.03 eV of the lowest.", "The polarisations' onsets lie close together: their spread, from where one reaches 1 per μm to where all do, is 0.02 eV.", "Up to 13 eV, the mean ε₂, smoothed by 0.1 eV, has peaks of 4.3 at 8.1 eV and 3.9 at 10.5 eV.", "Spin–orbit coupling, which is left out, narrows the least direct gap by 0.17 eV, and may move the onsets by as much."]}, "run_times": {"this_property": ["HSE06 single point with band energies (10 atoms, 15 k-points, bands at 7 k-points): 15 s on 16 vCPUs (Intel Xeon).", "r²SCAN+rVV10 single point with independent-particle optics (10 atoms, 48 k-points, 24-point k-mesh for the optics, 104 bands, k·p interpolation between the k-points): 63 s on 4 vCPUs (Intel Xeon).", "r²SCAN+rVV10 single point with independent-particle optics (10 atoms, 48 k-points, 1 k-point for the optics, 34 empty bands): 51 s on 4 vCPUs (Intel Xeon).", "Together these used 12 vCPU-minutes."]}}